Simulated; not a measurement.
{"step": "Ru(tmm)(CO)3* → Ru(tmm)(CO)2* + CO*", "covered_by": "O*, 8 in the cell, or 5.0 a nm²", "abbreviations": {"tmm": "trimethylenemethane, C4H6"}, "face": "Ru(0001)", "about": "Part of a network of reactions for the thermal atomic layer deposition of Ru on itself. The slab was cut from the crystal at rev-vdW-DF2's lattice (a = 2.711, c = 4.276 Å), and is 6.4 Å thick, with its lowest 50% of atoms held. In rev-vdW-DF2's tests of this slab with Cl, CO and an adatom, a finer k-mesh than the energies' moved an energy of adsorption by up to 0.01 eV (0.5%), a wider cell (where the site was the same) by 0.01 eV (0.6%), and more held layers by 0.07 eV (3.3%), where the percentages are of those energies' mean size.", "method": "Plane-wave PAW DFT in our DFT code. rev-vdW-DF2 made the structures and vibrations, from starts that learned potentials proposed, and r²SCAN+rVV10, optB88-vdW and RPBE are single points on those structures. optB88-vdW is close kin to rev-vdW-DF2, so their agreement shows little. RPBE has no dispersion, so it binds large fragments too weakly, to the slab and to each other. A star marks what is adsorbed. Energies are electronic, with no zero-point energy unless they say so. PET-MAD ran with D3 dispersion. The slab is Ru100, with its lowest 50 atoms held, in a cell of 1.59 nm² by 25 Å, with a dipole correction. Its k-mesh is 2×2 shifted for structures and 3×3 shifted for energies, which are extrapolated from a Gaussian smearing of 0.2 eV. Each energy had a search for lower electronic states. rev-vdW-DF2's also tested for a magnet, and the other methods have spin only where it found one. In a bond or a structure the slab's atoms are marked (s) and the layer's (l), and z is from the slab's highest atom under the layer alone. Atoms count as bonded within 1.22 times the sum of their covalent radii plus 0.1 Å, and hollows of different stacking aren't told apart. Wavenumbers are with the slab held still, so by the reduced mass the stretch of a bond to one of its atoms is too low, by up to about half where that atom is much the lighter. The layer is held still too, so the stretch of a heavy atom's bond to one of its light atoms can be several times too low. The layer's copies are spectators, and whatever the equation names is added to them. Every structure has that same count, which stay whole on the slab but are arranged anew, and its energy is taken against the layer alone, as its own search arranged it, which needn't be the lowest way. What is added can squeeze the spectators into the rest of a small cell, which can cost more than on a wide face at this coverage. Only a metal atom that is added, bare or in a complex, may bond to spectators, and not if one of its ligands is their like. Any other bond to one counts as another species, and so as another step. Whether such a layer would form, or last at a process's temperature, isn't tested here. Each reactant and product is at its lowest found, in a cell of its own with the whole layer. But Ru(tmm)(CO)3* was sought by landing the free molecule, so a lower form may lie behind a barrier. A path may pass through such a form, and the values still count from the given one.", "the_layer_alone_in_rev-vdW-DF2": {"copies_by_their_bonds": {"O to 3 Ru": 8}}, "search": "The learned potential PET-MAD began 18 scans and 40 guesses with the bonds half made, tried tops in 80 further arrangements of the spectators, and refined the lowest. DFT tried 3 of its lowest paths, and a lower one may exist. Moves between sites, of the spectators too, are taken to be faster than the step.", "known_errors": ["Against 15 barriers of small molecules on Ru, Rh, Ir and NiAl, derived from measurements (three are those of functionals that match molecular beams, one of them RPBE), the mean absolute error was 0.41 eV (46% of the mean size) in rev-vdW-DF2, 0.50 (55%) in r²SCAN+rVV10, 0.35 (39%) in optB88-vdW and 0.16 (18%) in RPBE. On average rev-vdW-DF2 put the 7 from the gas 0.56 eV (77%) too low, the 5 splittings on the surface 0.29 eV (31%) too low and the 3 recombinations 0.28 eV (22%) too high. In rev-vdW-DF2, 29 differences between them of over 0.2 eV (0.87 on average) were 58% off, and 86% had the right sign. So rev-vdW-DF2 missed our pass mark (0.2 eV and 25%, with differences under 50% off and 85% right in sign). RPBE met it. Trends between faces are barely tested. No measured case had a halogen, a precursor or a large ligand, or was on Mo or a silicide.", "In all 26 whole reactions that were checked against tabulated enthalpies (of metal halides, carbonyls and RuO₄), all four methods put the way from the gaseous precursor to the film too far uphill, by a mean 1.6 to 1.9 eV a molecule (47% to 57% of the mean size). Their spread doesn't show this error, and how it's shared among the steps is unknown.", "That check is of clean faces. Among spectators only two values were checked, water's binding among O on Ru and CO's barrier to burning among O on Rh (with 0.44 of a layer, against the measured 0.5), and the mean absolute error was 0.18 eV (20% of the mean size) in rev-vdW-DF2, 0.33 (37%) in r²SCAN+rVV10, 0.18 (21%) in optB88-vdW and 0.27 (30%) in RPBE. These are too few for a pass.", "A lower arrangement may exist. A fragment that is no step's reactant has seldom had such a start.", "Of 161 random states and tops on covered faces, a search twice as long from another seed found one lower by over 0.1 eV for 29 (18%), by 1.12 eV at most, and only a higher one for 25. It found one for 1 of the 2 that had none.", "In 14 random cases with no spin in the narrower cells, VASP's r²SCAN+rVV10 gave the saddles' heights over their two ends within 0.008 eV of this program's on average (1.0% of their mean size), and 0.04 eV at worst."], "outcome": "The top is a saddle that was converged on DFT's forces, with a negative curvature along its mode. DFT relaxations from its two sides gave the structures before and after it. Those could stop at 0.05 eV/Å, so either may be a shelf and no true minimum.", "top_above_the_reactants_eV": {"covered": {"r²SCAN+rVV10": 0.14, "optB88-vdW": 0.11, "RPBE": 0.02}, "clean": {"rev-vdW-DF2": 0.26, "r²SCAN+rVV10": 0.28, "optB88-vdW": 0.24, "RPBE": 0.3}}, "top_above_the_free_molecule_eV": {"covered": {"r²SCAN+rVV10": -2.95, "optB88-vdW": -2.27, "RPBE": -0.03, "signs": "too near zero to tell"}, "clean": {"rev-vdW-DF2": -3.14, "r²SCAN+rVV10": -3.71, "optB88-vdW": -2.98, "RPBE": -0.78}}, "rise_of_the_top_from_the_clean_face_eV": {"r²SCAN+rVV10": 0.76, "optB88-vdW": 0.71, "RPBE": 0.75, "signs": "agree"}, "entrance": "PET-MAD pressed the molecule through the layer onto the slab and lifted it off in several ways, and DFT relaxed only the highest point of the lowest one or two, with the height of its centre held and springs that keep its bonds from stretching far, which can raise it. A point whose layer then moved by over 0.8 Å is passed over, so the easiest way in may be lower. It lay 3.7 Å from the slab, and at -0.32 eV against the free molecule in rev-vdW-DF2. So no clear barrier over the gas was seen, but the potential may hide one further in.", "rates": {"about": "By transition-state theory, at kT/h over the highest in free energy of the top and the two sides, with no tunnelling, diffusion or count of equivalent paths. Where two fragments meet, a constant is per site, and is to be multiplied by both coverages. The adsorbate's atoms vibrate harmonically on a rigid slab, with imaginary modes and those under 50 cm⁻¹ raised to that, which understates the entropy of what is loosely bound. They leave out the layer's own vibrations and the entropy of its arrangements. The products apart have no energy here, so no rise to them is counted.", "°C": [200, 300, 400], "forward": {"rev-vdW-DF2_zero_point_change_to_the_top_eV": -0.01, "rev-vdW-DF2_prefactor_over_the_top_at_300_°C_per_s": "8.3e+12", "log10_rate_constant_per_s": {"rev-vdW-DF2": [11.7, 11.9, 12.1], "r²SCAN+rVV10": [11.5, 11.7, 11.9], "optB88-vdW": [11.8, 12.0, 12.2], "RPBE": [12.7, 12.8, 12.8], "range": [1.2, 1.1, 0.9], "range_without_RPBE": [0.3, 0.3, 0.3]}}, "from_the_gas": {"about": "Of an ideal gas that is trapped at every collision, and then either leaves or takes this step, on 15 sites a nm². It assumes a free way to where the path begins, which may be a ready hole in the layer, so the real chance may be orders of magnitude lower.", "collisions_per_site_and_s_at_10_Pa": [5200.0, 4700.0, 4400.0], "log10_chance_per_collision_if_the_way_in_is_free": {"rev-vdW-DF2": [0.0, 0.0, 0.0], "r²SCAN+rVV10": [0.0, 0.0, 0.0], "optB88-vdW": [0.0, 0.0, 0.0], "RPBE": [-5.1, -5.2, -5.2], "range": [5.1, 5.2, 5.2], "range_without_RPBE": [0.0, 0.0, 0.0]}}}, "in_rev-vdW-DF2": {"apart": {"Ru(tmm)(CO)3*": "Ru to 3 Ru; C to 3 Ru; C to 1 Ru (×2)"}, "along_the_path": {"before": {"parting_Ru1–C14_Å": 2.15, "bonded": "Ru to 3 Ru; C to 3 Ru; C to 1 Ru (×2)"}, "top": {"eV_against_the_top_on_the_structures_mesh": 0.0, "parting_Ru1–C14_Å": 2.97, "bonded": "Ru to 3 Ru; C to 3 Ru (×2); C to 1 Ru"}, "after": {"eV_against_the_top_on_the_structures_mesh": -0.05, "parting_Ru1–C14_Å": 3.33, "bonded": "Ru to 3 Ru; C to 3 Ru (×2); C to 1 Ru"}}, "at_the_top": {"bonds_to_the_slab_Å": {"Ru1–Ru(s)": [2.62, 2.77, 2.82], "C9–Ru(s)": [2.19, 2.4, 2.44], "C14–Ru(s)": [1.92, 2.5, 2.51], "C16–Ru(s)": [2.05]}, "own_bonds_Å": {"Ru1–C2": 2.2, "Ru1–C5": 2.19, "C2–C5": 1.44, "Ru1–C6": 2.26, "C5–C6": 1.42, "C5–C9": 1.5, "C9–H10": 1.15, "Ru1–C12": 1.89, "C12–O13": 1.15, "C14–O15": 1.18, "Ru1–C16": 1.99, "C16–O17": 1.21}, "bader_charge_e": -0.64, "bader_charges_e": {"Ru1": 0.59, "C5": -0.05, "C9": -0.27, "C12": 0.96, "O13": -1.09, "C14": 0.73, "O15": -1.08, "C16": 0.65, "O17": -1.1}, "work_function_eV": {"the_layer_alone": 5.69, "with_it": 5.41}, "wavenumbers_cm-1": "84i 54 61 65 72 91 105 119 156 179 204 212 226 333 340 354 369 392 402 417 436 441 463 482 496 540 622 662 761 783 827 915 944 952 998 1144 1196 1214 1302 1347 1445 1456 1614 1834 1999 2474 2537 3034 3037 3120 3124", "to_the_nearest_spectators_Å": ["H4–O(l) 2.44", "H8–O(l) 2.68", "C14–O(l) 3.37"], "structure_Å": "Ru1 0.00 0.00 2.17; C2 1.06 1.55 3.31; H3 1.10 1.25 4.36; H4 2.00 1.92 2.89; C5 -0.18 2.08 2.81; C6 -1.35 1.43 3.28; H7 -1.39 1.11 4.32; H8 -2.32 1.66 2.83; C9 -0.24 3.08 1.70; H10 0.65 3.78 1.85; H11 -1.16 3.73 1.88; C12 -0.31 -1.08 3.68; O13 -0.47 -1.76 4.60; C14 -2.61 -1.31 1.62; O15 -3.02 -1.62 2.67; C16 1.45 -1.32 1.83; O17 2.15 -2.22 2.23; Ru(s) -1.69 -0.73 0.03; Ru(s) 1.10 -0.73 -0.10; Ru(s) -0.29 1.69 0.00; Ru(s) -1.61 3.95 -0.13; Ru(s) 1.04 3.95 -0.13; Ru(s) -4.38 -0.79 -0.07; Ru(s) -3.02 -3.05 -0.12; O(l) 3.67 2.39 1.18; O(l) -4.26 2.48 1.16; O(l) -5.67 0.03 1.22"}}, "notes": ["On the clean face, the saddle's mode hardly changes the reacting Ru–C distance, so it's mainly another motion, such as a turn, a slide or an approach to the slab."], "doubts": ["Some of these results are doubtful; see the notes after them."], "notes_on_the_results": {"doubts": ["In rev-vdW-DF2 1 of 5 starts of Ru(tmm)(CO)3* on the clean face didn't stay as they were. The lowest of those became Ru(tmm)(CO)2* + CO*, 0.20 eV below the given state, which may be short-lived."]}, "run_times": ["a search for a fragment's layers with the learned potential PET-MAD (137 atoms): 3,325 s on 16 vCPUs (AMD EPYC).", "anneals by molecular dynamics, and relaxations with a learned potential, and not DFT (108 atoms): 91 s on one shared H100.", "relaxations with a learned potential, and not DFT (108 atoms): 1 s on one shared H100.", "rev-vdW-DF2 relaxation of a slab in our DFT code, 4 runs (108 atoms): 76 to 169 s each on 16 vCPUs (AMD EPYC).", "rev-vdW-DF2 single point on a slab in our DFT code, with a search for lower electronic states, 4 runs (108 to 125 atoms): 48 to 1,337 s each on 16 vCPUs (AMD EPYC).", "a search for a fragment's poses with the learned potential PET-MAD (117 atoms): 906 s on 16 vCPUs (AMD EPYC).", "a search for a step's saddles with the learned potential PET-MAD, 3 runs (117 to 125 atoms): 899 to 2,258 s each on 16 vCPUs (AMD EPYC).", "a search for a fragment's poses among spectators with the learned potential PET-MAD (125 atoms): 1,151 s on 16 vCPUs (AMD EPYC).", "rev-vdW-DF2 search for a saddle and its ends in our DFT code, with the learned potential PET-MAD choosing the steps, 3 runs (125 atoms): 712 to 3,793 s each on 16 vCPUs (AMD EPYC).", "r²SCAN+rVV10 single point on a slab in our DFT code, with a search for lower electronic states, 2 runs (108 to 125 atoms): 403 to 623 s each on 16 vCPUs (AMD EPYC).", "optB88-vdW single point on a slab in our DFT code, with a search for lower electronic states, 2 runs (108 to 125 atoms): 111 to 174 s each on 16 vCPUs (AMD EPYC).", "RPBE single point on a slab in our DFT code, with a search for lower electronic states, 2 runs (108 to 125 atoms): 74 to 167 s each on 16 vCPUs (AMD EPYC).", "rev-vdW-DF2 force constants of an adsorbate by finite differences in our DFT code, 3 runs (125 atoms): 1,535 to 2,095 s each on 16 vCPUs (AMD EPYC)."]}